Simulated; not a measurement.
{"material": "amorphous Mg₁O₀.₆₁N₀.₂₆ on monolayer WSe₂", "family": "amorphous insulators on monolayer channels", "design": {"channel": "WSe2", "host": "Mg", "guest": null, "share": 0.3, "nitrogen": 0.3}, "what": "one periodic stack of amorphous Mg₁O₀.₆₁N₀.₂₆ and monolayer WSe₂, with two interfaces", "formula": "Mg88W12H8N24O56Se24", "method": "A stack is periodic, with one perfect trigonal prismatic sheet of 12 formula units between the two faces of a film of the insulator. The film was melted and quenched alone by the learned potential PET-MAD, with every mass set to 25 u, and four hydrogens on each face, which extra anions balance (two H₂O in an oxide). Restraints kept it within 21 Å, the anions apart, and each hydrogen on an anion near its face. That potential, with D3's dispersion, laid the sheet on the film and set the stack's height. Then r²SCAN+rVV10 relaxed its atoms for up to about eight steps at Γ, and r²SCAN at one other k-point lined up the sheet and the film's middle by the potentials at their atoms. The insulator's edges are medians over 6 cells of the glass alone, which PET-MAD quenched and r²SCAN relaxed. They are from PBE0 with 1/ε∞ of exact exchange, in one snapshot of PET-MAD's zero-point and 300 K vibrations. The sheet is cut from the 2H crystal, as r²SCAN+rVV10 relaxes that. Its edges are the free sheet's in HSE06, each moved as spin–orbit coupling moves r²SCAN's. The code is our DFT code, but for the crystal, the spin–orbit shifts and the glass's ε∞, which are VASP's.", "check_against_measurements": {"summary": "This method failed its check, against 20 barriers for holes by photoemission on MoS₂ and WS₂ of one or more layers. A change of insulator was 1.31 eV off (root mean square), where 0.5 was allowed and predicting no change gives 1.28. The values were 1.0 eV off, and the worst, one each of TiO₂ and ZnO, 2.5 eV. Three changes of channel on silica were 0.95 eV off, against 0.57. Six conduction edges by internal photoemission were from 0.4 eV too low to 1.4 eV too high. These figures are from before hydrogen was tethered to the anions in the melt. The channel's gap, which the barrier for electrons subtracts, is unchecked, as are the density, the permittivity and the bonds.", "properties": {}}, "caveats": ["The barriers rest on the dipoles of the film's faces, which the potential and the assumed amount of hydrogen set, and the standard errors leave that out. The potential feels no long-range field, and nothing keeps a film unpolarised. So a stack's barriers are for the film's middle, between faces whose own can differ by 2 eV. An insulator that is grown on a sheet may meet it quite differently, and its screening of the sheet's gap isn't included.", "A stack has a gap if r²SCAN gives it over 0.3 eV at its one k-point. The others are averaged in, and the mean is unsound if they are the majority.", "By our own rule, a cell is partly crystallised if its cations' strongest Bragg peak is over half a perfect crystal's. Glassy ones have 0.15 to 0.4 of it, and some lie between.", "The hybrid's gaps of these glasses can miss those of real films by about 2 eV either way. Silica's is 9.9 eV against a measured 8.9 (Afanas'ev and Stesmans, 2000).", "The quick quench leaves defects in some films, such as molecules of water, or silicon with under four anions."], "this_stack": {"electron_barrier_ev": 1.47, "hole_barrier_ev": 0.022, "r2scan_gap_at_one_k_point_ev": 0.491}, "mean_of_all_stacks": {"electron_barrier_ev": 1.495, "hole_barrier_ev": -0.004, "percent_with_a_gap": 75.0}, "partly_crystallised": false, "strongest_bragg_peak_of_the_cations": 0.219, "closest_pair_across_without_hydrogen": {"atoms": "Se–O", "angstrom": 2.8}, "hydrogens_on_no_anion": 0, "oxygens_with_two_or_more_hydrogens": 0, "quench_ps": 15.0, "structure_from_learned_potential": {"lattice_angstrom": [[11.424, 0.0, 0.0], [-5.712, 9.894, 0.0], [0.0, 0.0, 26.22]], "sites_fractional": [["W", 0.1585, 0.6592, 0.0536], ["Se", 0.823, 0.3238, 0.9906], ["Se", 0.8238, 0.3271, 0.1188], ["W", 0.3249, 0.9917, 0.0543], ["Se", 0.9902, 0.658, 0.9915], ["Se", 0.9897, 0.6573, 0.1164], ["W", 0.1568, 0.1589, 0.0543], ["Se", 0.8238, 0.8269, 0.9905], ["Se", 0.8218, 0.8227, 0.117], ["W", 0.3248, 0.4943, 0.0528], ["Se", 0.9887, 0.1598, 0.992], ["Se", 0.9899, 0.1586, 0.118], ["W", 0.4906, 0.8261, 0.0537], ["Se", 0.1554, 0.4908, 0.9901], ["Se", 0.1587, 0.4937, 0.1164], ["W", 0.4917, 0.3256, 0.0535], ["Se", 0.1587, 0.9922, 0.9916], ["Se", 0.1565, 0.9909, 0.1163], ["W", 0.6564, 0.659, 0.0528], ["Se", 0.3232, 0.3241, 0.9903], ["Se", 0.3261, 0.3287, 0.1156], ["W", 0.8222, 0.9916, 0.0549], ["Se", 0.4915, 0.661, 0.9891], ["Se", 0.4905, 0.6592, 0.117], ["W", 0.6576, 0.1601, 0.0552], ["Se", 0.3244, 0.8264, 0.9901], ["Se", 0.3237, 0.8244, 0.1176], ["W", 0.8226, 0.4901, 0.0538], ["Se", 0.4914, 0.1579, 0.9908], ["Se", 0.4891, 0.1589, 0.1178], ["W", 0.9893, 0.825, 0.0539], ["Se", 0.6572, 0.4914, 0.9899], ["Se", 0.6576, 0.4943, 0.1159], ["W", 0.9893, 0.3265, 0.0549], ["Se", 0.6578, 0.9951, 0.9916], ["Se", 0.6556, 0.9912, 0.1183], ["N", 0.7886, 0.6342, 0.2975], ["Mg", 0.3668, 0.4123, 0.4988], ["N", 0.5827, 0.3619, 0.2326], ["O", 0.1561, 0.9102, 0.6897], ["Mg", 0.2105, 0.4222, 0.4029], ["Mg", 0.4347, 0.9824, 0.4469], ["O", 0.2716, 0.6073, 0.4371], ["Mg", 0.6857, 0.2859, 0.8083], ["Mg", 0.3098, 0.6677, 0.5107], ["Mg", 0.937, 0.8244, 0.3589], ["Mg", 0.9244, 0.6518, 0.4377], ["O", 0.2497, 0.2947, 0.5585], ["N", 0.0701, 0.5422, 0.6904], ["Mg", 0.0074, 0.0867, 0.7519], ["Mg", 0.9616, 0.8262, 0.8646], ["N", 0.1952, 0.502, 0.2471], ["O", 0.4535, 0.0958, 0.7202], ["Mg", 0.2093, 0.9274, 0.3717], ["Mg", 0.6381, 0.8171, 0.5298], ["N", 0.5463, 0.4049, 0.4843], ["Mg", 0.1945, 0.6565, 0.3769], ["Mg", 0.6091, 0.5642, 0.2553], ["N", 0.9976, 0.0071, 0.8881], ["O", 0.2543, 0.1554, 0.6401], ["Mg", 0.953, 0.5143, 0.6214], ["O", 0.8322, 0.9367, 0.7284], ["O", 0.7208, 0.2973, 0.3139], ["O", 0.2052, 0.789, 0.7763], ["Mg", 0.0524, 0.9037, 0.6309], ["Mg", 0.7638, 0.7584, 0.7653], ["Mg", 0.6194, 0.5703, 0.5274], ["Mg", 0.1995, 0.3268, 0.2767], ["Mg", 0.0586, 0.7164, 0.6905], ["Mg", 0.3868, 0.3639, 0.631], ["N", 0.1121, 0.8142, 0.231], ["Mg", 0.7823, 0.1698, 0.3104], ["Mg", 0.3002, 0.1729, 0.3549], ["O", 0.582, 0.7134, 0.2789], ["O", 0.5147, 0.5956, 0.3855], ["N", 0.0607, 0.7372, 0.3792], ["O", 0.2706, 0.3634, 0.8599], ["O", 0.7944, 0.4832, 0.7824], ["O", 0.6692, 0.8989, 0.456], ["O", 0.4106, 0.4507, 0.2694], ["N", 0.589, 0.6335, 0.8119], ["Mg", 0.7387, 0.0435, 0.7376], ["O", 0.783, 0.2409, 0.7507], ["Mg", 0.4743, 0.7127, 0.4309], ["Mg", 0.7644, 0.8334, 0.6625], ["Mg", 0.2865, 0.8235, 0.847], ["O", 0.0349, 0.6953, 0.4991], ["O", 0.9782, 0.0367, 0.4823], ["O", 0.0715, 0.4516, 0.3682], ["Mg", 0.6432, 0.1964, 0.6923], ["N", 0.7928, 0.7522, 0.5219], ["Mg", 0.434, 0.4342, 0.3428], ["Mg", 0.1806, 0.886, 0.4871], ["Mg", 0.7341, 0.1015, 0.4686], ["O", 0.0537, 0.495, 0.8135], ["Mg", 0.617, 0.508, 0.4167], ["O", 0.6979, 0.0803, 0.5456], ["Mg", 0.4524, 0.232, 0.4444], ["N", 0.352, 0.0448, 0.3152], ["O", 0.9431, 0.7793, 0.791], ["O", 0.2991, 0.7238, 0.3104], ["Mg", 0.4355, 0.9147, 0.3221], ["O", 0.1061, 0.7681, 0.8751], ["Mg", 0.8129, 0.8506, 0.4535], ["O", 0.5984, 0.1726, 0.4555], ["Mg", 0.1858, 0.4279, 0.5853], ["O", 0.9702, 0.1612, 0.8123], ["O", 0.8183, 0.4489, 0.4213], ["Mg", 0.8915, 0.659, 0.5513], ["Mg", 0.1963, 0.6216, 0.7538], ["Mg", 0.1397, 0.104, 0.439], ["Mg", 0.1314, 0.1604, 0.843], ["O", 0.7531, 0.1965, 0.8532], ["O", 0.8034, 0.9059, 0.3518], ["N", 0.722, 0.3941, 0.6704], ["O", 0.2032, 0.2986, 0.4559], ["O", 0.9312, 0.9804, 0.6156], ["Mg", 0.2301, 0.5111, 0.836], ["Mg", 0.2613, 0.6505, 0.6472], ["O", 0.5366, 0.3354, 0.8054], ["O", 0.2403, 0.3116, 0.3492], ["Mg", 0.3924, 0.1423, 0.792], ["Mg", 0.0281, 0.406, 0.2942], ["Mg", 0.6323, 0.3452, 0.5969], ["Mg", 0.4109, 0.431, 0.7967], ["N", 0.1991, 0.1073, 0.7804], ["N", 0.2021, 0.1659, 0.231], ["O", 0.6726, 0.6508, 0.7], ["O", 0.791, 0.1617, 0.3923], ["Mg", 0.9197, 0.775, 0.245], ["Mg", 0.741, 0.5773, 0.647], ["Mg", 0.4862, 0.626, 0.5967], ["O", 0.6303, 0.9895, 0.305], ["Mg", 0.9184, 0.2952, 0.8111], ["Mg", 0.2918, 0.1413, 0.5662], ["O", 0.469, 0.8806, 0.3956], ["O", 0.1434, 0.9431, 0.5584], ["Mg", 0.9153, 0.5797, 0.3397], ["N", 0.5088, 0.3189, 0.371], ["O", 0.4689, 0.1603, 0.5887], ["O", 0.6795, 0.0587, 0.6665], ["O", 0.3614, 0.8831, 0.6202], ["Mg", 0.5535, 0.7305, 0.8729], ["Mg", 0.7035, 0.3658, 0.4883], ["Mg", 0.8501, 0.0547, 0.8709], ["O", 0.3701, 0.7058, 0.8506], ["O", 0.5727, 0.4918, 0.5999], ["Mg", 0.9703, 0.0887, 0.3424], ["Mg", 0.7718, 0.4475, 0.2652], ["Mg", 0.4108, 0.9219, 0.7539], ["Mg", 0.4521, 0.5591, 0.7045], ["Mg", 0.3838, 0.6256, 0.2754], ["O", 0.4328, 0.3763, 0.7109], ["Mg", 0.1491, 0.6646, 0.2577], ["N", 0.8215, 0.4338, 0.554], ["N", 0.4652, 0.6252, 0.517], ["Mg", 0.5951, 0.0104, 0.8445], ["Mg", 0.6794, 0.5265, 0.8312], ["Mg", 0.492, 0.0094, 0.5633], ["Mg", 0.3938, 0.3197, 0.2185], ["Mg", 0.9243, 0.3488, 0.4137], ["O", 0.7927, 0.6997, 0.4086], ["Mg", 0.6793, 0.705, 0.3437], ["N", 0.9436, 0.6957, 0.6272], ["Mg", 0.5158, 0.8785, 0.657], ["N", 0.1602, 0.5899, 0.57], ["O", 0.6682, 0.9163, 0.8832], ["Mg", 0.2583, 0.2049, 0.7133], ["O", 0.3488, 0.8726, 0.5116], ["Mg", 0.1721, 0.4151, 0.7031], ["Mg", 0.8478, 0.2687, 0.5542], ["Mg", 0.0777, 0.169, 0.628], ["Mg", 0.4673, 0.7204, 0.7805], ["O", 0.5792, 0.9232, 0.7765], ["O", 0.8353, 0.619, 0.8776], ["N", 0.623, 0.8229, 0.6101], ["Mg", 0.619, 0.4284, 0.7306], ["Mg", 0.0127, 0.5134, 0.5146], ["Mg", 0.3417, 0.0338, 0.657], ["O", 0.0935, 0.2231, 0.6986], ["N", 0.3044, 0.5171, 0.7632], ["O", 0.9968, 0.2512, 0.5834], ["N", 0.9682, 0.2058, 0.2858], ["Mg", 0.8743, 0.4284, 0.7233], ["Mg", 0.2029, 0.7909, 0.5725], ["O", 0.0883, 0.0218, 0.3669], ["Mg", 0.9925, 0.1012, 0.2295], ["N", 0.323, 0.5054, 0.6427], ["O", 0.9619, 0.5241, 0.277], ["O", 0.3873, 0.759, 0.7094], ["Mg", 0.0575, 0.2302, 0.5081], ["Mg", 0.767, 0.0276, 0.607], ["O", 0.9407, 0.3119, 0.4857], ["Mg", 0.7214, 0.8989, 0.2747], ["Mg", 0.9521, 0.9289, 0.5437], ["Mg", 0.5266, 0.2294, 0.3002], ["Mg", 0.2302, 0.0036, 0.2553], ["Mg", 0.6694, 0.2773, 0.3862], ["Mg", 0.6672, 0.9603, 0.3795], ["N", 0.2846, 0.0448, 0.4394], ["O", 0.4242, 0.0093, 0.8282], ["Mg", 0.128, 0.9099, 0.7646], ["Mg", 0.9724, 0.6191, 0.8184], ["O", 0.8733, 0.9146, 0.2363], ["H", 0.1872, 0.1394, 0.1931], ["H", 0.1203, 0.8211, 0.1922], ["H", 0.1765, 0.4658, 0.2107], ["H", 0.6064, 0.3271, 0.2005], ["H", 0.3046, 0.3687, 0.894], ["H", 0.8333, 0.585, 0.9113], ["H", 0.0178, 0.0061, 0.9256], ["H", 0.0888, 0.7296, 0.9089]]}, "structure_after_r2scan": {"lattice_angstrom": [[11.424, 0.0, 0.0], [-5.712, 9.894, 0.0], [0.0, 0.0, 26.22]], "sites_fractional": [["W", 0.1624, 0.6626, 0.0525], ["Se", 0.8261, 0.3272, 0.989], ["Se", 0.8274, 0.3299, 0.1178], ["W", 0.3283, 0.9949, 0.053], ["Se", 0.9931, 0.6607, 0.9905], ["Se", 0.9927, 0.6605, 0.1157], ["W", 0.1599, 0.1615, 0.0528], ["Se", 0.8262, 0.8298, 0.988], ["Se", 0.8254, 0.8269, 0.1163], ["W", 0.3272, 0.4969, 0.0518], ["Se", 0.9924, 0.1637, 0.9899], ["Se", 0.9927, 0.1616, 0.1167], ["W", 0.4953, 0.831, 0.0525], ["Se", 0.1593, 0.4951, 0.9883], ["Se", 0.162, 0.4971, 0.1159], ["W", 0.4946, 0.3287, 0.0526], ["Se", 0.163, 0.9955, 0.9897], ["Se", 0.1596, 0.994, 0.1156], ["W", 0.661, 0.6628, 0.0516], ["Se", 0.327, 0.3277, 0.9892], ["Se", 0.3282, 0.3312, 0.1153], ["W", 0.8251, 0.9942, 0.053], ["Se", 0.4946, 0.6642, 0.988], ["Se", 0.4944, 0.6628, 0.1158], ["W", 0.6612, 0.1624, 0.054], ["Se", 0.3286, 0.83, 0.9885], ["Se", 0.3281, 0.8283, 0.1169], ["W", 0.8253, 0.4931, 0.0527], ["Se", 0.4953, 0.1617, 0.9892], ["Se", 0.4929, 0.1616, 0.117], ["W", 0.9919, 0.8287, 0.0524], ["Se", 0.6592, 0.4939, 0.9885], ["Se", 0.6609, 0.4976, 0.1158], ["W", 0.9935, 0.3304, 0.0533], ["Se", 0.6612, 0.9983, 0.9891], ["Se", 0.6603, 0.9947, 0.1176], ["N", 0.7807, 0.6286, 0.2941], ["Mg", 0.363, 0.4094, 0.5003], ["N", 0.5782, 0.3569, 0.2309], ["O", 0.1563, 0.9052, 0.6906], ["Mg", 0.208, 0.4255, 0.4041], ["Mg", 0.4373, 0.985, 0.4471], ["O", 0.27, 0.6099, 0.437], ["Mg", 0.6886, 0.2853, 0.8098], ["Mg", 0.3068, 0.6663, 0.5111], ["Mg", 0.9399, 0.84, 0.3606], ["Mg", 0.9254, 0.6519, 0.4355], ["O", 0.2452, 0.2893, 0.56], ["N", 0.0705, 0.5431, 0.6917], ["Mg", 0.0094, 0.0839, 0.7516], ["Mg", 0.9673, 0.8276, 0.8644], ["N", 0.1901, 0.5012, 0.2447], ["O", 0.4547, 0.094, 0.7224], ["Mg", 0.2114, 0.9355, 0.3736], ["Mg", 0.6358, 0.8145, 0.531], ["N", 0.5434, 0.4026, 0.4842], ["Mg", 0.1939, 0.6603, 0.3763], ["Mg", 0.6039, 0.5615, 0.2528], ["N", 0.9988, 0.0075, 0.8897], ["O", 0.2573, 0.152, 0.641], ["Mg", 0.9577, 0.5144, 0.6201], ["O", 0.8331, 0.9338, 0.7285], ["O", 0.7144, 0.2929, 0.3143], ["O", 0.2139, 0.7916, 0.7791], ["Mg", 0.0554, 0.9045, 0.6314], ["Mg", 0.7675, 0.7564, 0.7652], ["Mg", 0.616, 0.5668, 0.5285], ["Mg", 0.1938, 0.3265, 0.2755], ["Mg", 0.0493, 0.7115, 0.6907], ["Mg", 0.3859, 0.3625, 0.632], ["N", 0.1046, 0.812, 0.229], ["Mg", 0.7768, 0.167, 0.3086], ["Mg", 0.2913, 0.1799, 0.3533], ["O", 0.5765, 0.7103, 0.276], ["O", 0.5152, 0.6022, 0.3843], ["N", 0.0613, 0.7457, 0.377], ["O", 0.2704, 0.3615, 0.8605], ["O", 0.7971, 0.4823, 0.7838], ["O", 0.6653, 0.8951, 0.455], ["O", 0.4061, 0.4481, 0.2673], ["N", 0.5935, 0.6352, 0.8129], ["Mg", 0.7403, 0.0413, 0.7394], ["O", 0.7844, 0.2395, 0.7526], ["Mg", 0.4727, 0.7153, 0.431], ["Mg", 0.7668, 0.8301, 0.6623], ["Mg", 0.2912, 0.8238, 0.8492], ["O", 0.0328, 0.6937, 0.4977], ["O", 0.9747, 0.0337, 0.4837], ["O", 0.0691, 0.4543, 0.3686], ["Mg", 0.6433, 0.1949, 0.6939], ["N", 0.789, 0.7487, 0.5224], ["Mg", 0.431, 0.4411, 0.3416], ["Mg", 0.1811, 0.8849, 0.4882], ["Mg", 0.7412, 0.1003, 0.4675], ["O", 0.0566, 0.4947, 0.8166], ["Mg", 0.6109, 0.5138, 0.4181], ["O", 0.6959, 0.0752, 0.5451], ["Mg", 0.4496, 0.2328, 0.4428], ["N", 0.3461, 0.0467, 0.3153], ["O", 0.9478, 0.7781, 0.7912], ["O", 0.2951, 0.7229, 0.3081], ["Mg", 0.4308, 0.9144, 0.3211], ["O", 0.1102, 0.7696, 0.8766], ["Mg", 0.808, 0.8454, 0.455], ["O", 0.6053, 0.1753, 0.4502], ["Mg", 0.1836, 0.4277, 0.5863], ["O", 0.9701, 0.1574, 0.8122], ["O", 0.8197, 0.4491, 0.4217], ["Mg", 0.8888, 0.6551, 0.5503], ["Mg", 0.2, 0.6242, 0.7541], ["Mg", 0.1384, 0.1044, 0.4413], ["Mg", 0.1332, 0.1604, 0.8432], ["O", 0.7585, 0.1966, 0.8558], ["O", 0.8005, 0.9045, 0.3475], ["N", 0.7204, 0.391, 0.6713], ["O", 0.1992, 0.299, 0.4567], ["O", 0.9332, 0.9799, 0.616], ["Mg", 0.2341, 0.5125, 0.8368], ["Mg", 0.2627, 0.6528, 0.6483], ["O", 0.5387, 0.335, 0.8076], ["O", 0.238, 0.3226, 0.3482], ["Mg", 0.3947, 0.1421, 0.7946], ["Mg", 0.0257, 0.4075, 0.2953], ["Mg", 0.6314, 0.3407, 0.5976], ["Mg", 0.4121, 0.43, 0.7964], ["N", 0.2014, 0.1054, 0.7816], ["N", 0.1964, 0.1621, 0.2304], ["O", 0.6749, 0.6466, 0.701], ["O", 0.8157, 0.1502, 0.3896], ["Mg", 0.9111, 0.7717, 0.2431], ["Mg", 0.7409, 0.5736, 0.6466], ["Mg", 0.4854, 0.6243, 0.5977], ["O", 0.6249, 0.9875, 0.3034], ["Mg", 0.9231, 0.2959, 0.812], ["Mg", 0.2938, 0.1381, 0.5669], ["O", 0.4647, 0.8815, 0.3944], ["O", 0.1439, 0.9408, 0.5591], ["Mg", 0.9191, 0.5956, 0.3353], ["N", 0.5033, 0.3246, 0.3697], ["O", 0.4703, 0.1549, 0.5886], ["O", 0.6797, 0.0573, 0.6683], ["O", 0.3594, 0.8762, 0.6215], ["Mg", 0.5591, 0.7334, 0.8725], ["Mg", 0.7017, 0.364, 0.4878], ["Mg", 0.8516, 0.0546, 0.8712], ["O", 0.3746, 0.7058, 0.8539], ["O", 0.5709, 0.4879, 0.6007], ["Mg", 0.9576, 0.104, 0.3513], ["Mg", 0.7665, 0.4447, 0.2654], ["Mg", 0.4163, 0.9221, 0.7562], ["Mg", 0.452, 0.5596, 0.7048], ["Mg", 0.3792, 0.6245, 0.2729], ["O", 0.4325, 0.3763, 0.7132], ["Mg", 0.1449, 0.6635, 0.2555], ["N", 0.8187, 0.4313, 0.5536], ["N", 0.4616, 0.6224, 0.5181], ["Mg", 0.5978, 0.0113, 0.8479], ["Mg", 0.6821, 0.5264, 0.8321], ["Mg", 0.4908, 0.0023, 0.5642], ["Mg", 0.3885, 0.3131, 0.2192], ["Mg", 0.9202, 0.3444, 0.4127], ["O", 0.7924, 0.7009, 0.407], ["Mg", 0.6798, 0.704, 0.3412], ["N", 0.9431, 0.6949, 0.626], ["Mg", 0.5182, 0.8765, 0.6581], ["N", 0.1552, 0.5872, 0.5701], ["O", 0.6706, 0.9176, 0.889], ["Mg", 0.2611, 0.2025, 0.7141], ["O", 0.3485, 0.8713, 0.5119], ["Mg", 0.1734, 0.4139, 0.7045], ["Mg", 0.8435, 0.265, 0.5541], ["Mg", 0.0807, 0.1694, 0.6274], ["Mg", 0.4697, 0.7192, 0.7816], ["O", 0.584, 0.9229, 0.7808], ["O", 0.838, 0.6213, 0.8786], ["N", 0.624, 0.821, 0.6113], ["Mg", 0.6205, 0.4302, 0.7308], ["Mg", 0.009, 0.5111, 0.5136], ["Mg", 0.3426, 0.0295, 0.6587], ["O", 0.0966, 0.2215, 0.6987], ["N", 0.3066, 0.5184, 0.7645], ["O", 0.9938, 0.2506, 0.584], ["N", 0.965, 0.2068, 0.2856], ["Mg", 0.8735, 0.4261, 0.7233], ["Mg", 0.1998, 0.788, 0.5735], ["O", 0.0855, 0.0344, 0.3691], ["Mg", 0.9884, 0.0934, 0.2341], ["N", 0.3218, 0.5044, 0.6435], ["O", 0.9583, 0.5233, 0.2757], ["O", 0.3933, 0.7599, 0.7114], ["Mg", 0.0535, 0.2277, 0.5094], ["Mg", 0.7684, 0.0269, 0.6081], ["O", 0.9326, 0.3034, 0.485], ["Mg", 0.716, 0.896, 0.2731], ["Mg", 0.9501, 0.9246, 0.5447], ["Mg", 0.5198, 0.2279, 0.3005], ["Mg", 0.2233, 0.9997, 0.2557], ["Mg", 0.6656, 0.2965, 0.3848], ["Mg", 0.663, 0.9544, 0.3778], ["N", 0.2839, 0.0457, 0.4416], ["O", 0.4292, 0.0118, 0.8319], ["Mg", 0.1338, 0.9085, 0.7653], ["Mg", 0.9752, 0.6173, 0.8191], ["O", 0.8621, 0.9084, 0.2303], ["H", 0.1783, 0.1387, 0.1922], ["H", 0.1146, 0.825, 0.1904], ["H", 0.1599, 0.4554, 0.21], ["H", 0.6038, 0.3168, 0.2009], ["H", 0.3086, 0.3677, 0.8939], ["H", 0.8401, 0.5857, 0.9116], ["H", 0.0246, 0.0072, 0.9267], ["H", 0.0903, 0.7262, 0.9095]]}, "definitions": "The barrier for holes is the channel's valence edge less the insulator's, and that for electrons is the insulator's conduction edge less the channel's. By our own rule, the glass's valence edge passes over one filled level for every 20 anions, which in oxides usually puts it 0.2 to 0.7 eV under the highest, and with nitrogen can put it further. Its conduction edge passes over up to as many empty levels that are spread over fewer than ten atoms.", "run_times": ["r²SCAN and HSE06 on the channel in our DFT code, 2 runs (3 to 12 atoms): 24 to 45 s each on 16 vCPUs (AMD EPYC, Intel Xeon).", "melt, quench and vibrations of the glass with PET-MAD, 6 runs (140 atoms): 3,152 to 3,461 s each on 4 vCPUs (AMD EPYC).", "r²SCAN relaxation of the glass in our DFT code, 6 runs (140 atoms): 93 to 361 s each on 16 vCPUs (AMD EPYC).", "levels of the glass in our DFT code, once with HSE06 and twice with dielectric-dependent PBE0, 6 runs (140 atoms): 344 to 725 s each on 16 vCPUs (AMD EPYC, Intel Xeon).", "melt and quench of the film with PET-MAD, 16 runs (176 atoms): 1,293 to 3,544 s each on 4 vCPUs (AMD EPYC, Intel Xeon).", "relaxation of the sheet on the film with PET-MAD and D3, 16 runs (212 atoms): 464 to 1,231 s each on 4 vCPUs (AMD EPYC, Intel Xeon).", "r²SCAN+rVV10 relaxation of the stack in our DFT code, 16 runs (212 atoms): 99 to 237 s each on 16 vCPUs (AMD EPYC, Intel Xeon)."]}